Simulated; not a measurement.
{"formula": "AgIn2Bi", "space_group": "R3m", "property": "band gap", "method": {"name": "HSE06, without phonons or spin–orbit coupling, but for the values that name the coupling", "program": "dft", "known_error": "In our tests HSE06 closed several narrow gaps, of up to 0.3 eV, and an optical one of 0.75 eV. A zero can also be false where the real crystal has a lower symmetry."}, "values": {"band_gap_eV": 0.0, "band_gap_with_spin_orbit_eV": 0.0}, "structure": {"cell": {"a": 4.504, "c": 18.081}, "sites": [["Ag", "3a", 0, 0, 0], ["In", "3a", 0, 0, 0.3988], ["In", "3a", 0, 0, 0.5981], ["Bi", "3a", 0, 0, 0.8331]], "relaxed_in": "r²SCAN+rVV10", "starting_structure": "a calculated one from the Alexandria database"}, "ground_state": {"method": "r²SCAN+rVV10", "program": "dft", "energy_above_hull_meV_per_atom": 105, "band_gap_eV": 0.0, "band_gap_with_spin_orbit_eV": 0.0, "magnetic_order": "none"}, "notes_on_the_results": {"notes": ["When HSE06 is made self-consistent with spin–orbit coupling, there is still no gap."]}, "run_times": {"this_property": ["HSE06 single point with band energies (4 atoms, 196 k-points, bands at 5 k-points): 36 s on 16 vCPUs (Intel Xeon).", "r²SCAN+SOC single point with band energies (4 atoms, 320 k-points, with a search for the band edges over many further k-points): 16 s on 16 vCPUs (Intel Xeon).", "HSE06+SOC single point with band energies (4 atoms, 196 k-points, bands at 3 k-points): 3.3 min on 16 vCPUs (Intel Xeon).", "r²SCAN single point, 2 runs (4 atoms): 5 s (108 k-points) and 22 s (2,646 k-points) on 4 vCPUs (Intel Xeon).", "r²SCAN single point with band energies (4 atoms, 500 k-points, bands at 278 k-points): 16 s on 4 vCPUs (Intel Xeon).", "Together these used 70 vCPU-minutes."]}}